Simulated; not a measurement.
{"step": "Co(acac)* → Co(CH3C(O)CHC(CH2)O)* + H*", "abbreviations": {"acac": "acetylacetonate, C5H7O2"}, "face": "CoAl(110)", "about": "Part of a network of reactions for the thermal atomic layer deposition of CoAl on itself. The slab was cut from the crystal at rev-vdW-DF2's lattice (a = 2.839 Å), and is 6.2 Å thick, with its lowest 50% of atoms held and Al and Co outermost. It's the face that NiAl and RhAl have lowest in rev-vdW-DF2, and its surface energy is 5% above that of CoAl's own lowest, (210), at the middle of the film's range of chemical potentials. In rev-vdW-DF2's tests of this slab with Cl, CO and an adatom, a finer k-mesh than the energies' moved an energy of adsorption by up to 0.02 eV (0.8%), a wider cell (where the site was the same) by 0.006 eV (0.3%), and more held layers by 0.04 eV (1.9%), where the percentages are of those energies' mean size. The clean slab has no moment in rev-vdW-DF2, but r²SCAN+rVV10 has a magnetic state that is 41 meV an atom lower, which isn't used.", "method": "Plane-wave PAW DFT in our DFT code. rev-vdW-DF2 made the structures and vibrations, from starts that learned potentials proposed, and r²SCAN+rVV10, optB88-vdW and RPBE are single points on those structures. optB88-vdW is close kin to rev-vdW-DF2, so their agreement shows little, and RPBE has no dispersion, so it binds large fragments too weakly. A star marks what is adsorbed. Each fragment is alone in its cell on a clean face, where a film that grows is crowded and rough. Energies are electronic, with no zero-point energy unless they say so. The slab is Al32Co32, with its lowest 32 atoms held, in a cell of 0.91 nm² by 25 Å, with a dipole correction. Its k-mesh is 2×2 shifted for structures and 3×3 shifted for energies, which are extrapolated from a Gaussian smearing of 0.2 eV. Each energy had a search for lower electronic states. rev-vdW-DF2's also tested for a magnet, and the other methods have spin only where it found one. Wavenumbers are with the slab held still, so by the reduced mass the stretch of a bond to one of its atoms is too low, by up to about half where that atom is much the lighter. Reactants and products are each at their lowest found, and apart, from runs that aren't among those timed here. Atoms count as bonded within 1.22 times the sum of their covalent radii plus 0.1 Å, and hollows of different stacking aren't told apart.", "search": "The learned potential PET-MAD began 18 scans and 40 guesses with the bonds half made, and refined the lowest, which it also tried at 24 other places. Another learned potential climbed from 32 copies of the lowest tops. DFT tried 4 of the lowest paths, and a lower one may exist. Moves between sites and conformers are taken to be faster than the step. One calculator jumped between all these structures, which is the likely cause of any warning on its trajectory's energy.", "known_errors": ["Against 15 barriers of small molecules on Ru, Rh, Ir and NiAl, derived from measurements (three are those of functionals that match molecular beams, one of them RPBE), the mean absolute error was 0.41 eV (46% of the mean size) in rev-vdW-DF2, 0.50 (55%) in r²SCAN+rVV10, 0.35 (39%) in optB88-vdW and 0.16 (18%) in RPBE. On average rev-vdW-DF2 put the 7 from the gas 0.56 eV (77%) too low, the 5 splittings on the surface 0.29 eV (31%) too low and the 3 recombinations 0.28 eV (22%) too high. In rev-vdW-DF2, 29 differences between them of over 0.2 eV (0.87 on average) were 58% off, and 86% had the right sign. So rev-vdW-DF2 missed our pass mark (0.2 eV and 25%, with differences under 50% off and 85% right in sign). RPBE met it. Trends between faces are barely tested. No measured case had a halogen, a precursor or a large ligand, or was on Mo or a silicide.", "In all 26 whole reactions that were checked against tabulated enthalpies (of metal halides, carbonyls and RuO₄), all four methods put the way from the gaseous precursor to the film too far uphill, by a mean 1.6 to 1.9 eV a molecule (47% to 57% of the mean size). Their spread doesn't show this error, and how it's shared among the steps is unknown.", "A random 162 steps were searched again on PET-MAD alone, about three times as hard and from another seed. In rev-vdW-DF2 its top was over 0.1 eV lower (about 14% of a typical barrier) in 24, and that much higher in 11. Only 10 of the lower ones were converged saddles that lead to the products, and those were at most 0.5 eV lower.", "As a test of the program alone, VASP made r²SCAN+rVV10 single points on the same structures for 1099 steps of smaller fragments without spin. Its barriers differed from our DFT code's by a mean 0.004 eV (0.6% of their mean size), and by at most 0.03."], "outcome": "The top is a saddle that was converged on DFT's forces, with a negative curvature along its mode. DFT relaxations from its two sides gave the structures before and after it. Those could stop at 0.05 eV/Å, so either may be a shelf and no true minimum.", "top_above_the_reactants_eV": {"rev-vdW-DF2": 0.85, "r²SCAN+rVV10": 0.86, "optB88-vdW": 0.84, "RPBE": 0.45, "range": "0.41 eV, 55% of their mean size (0.02 eV without RPBE)"}, "reaction_energy_eV": {"rev-vdW-DF2": -0.31, "optB88-vdW": -0.26, "RPBE": -0.51, "signs": "agree"}, "rates": {"about": "By transition-state theory, at kT/h over the highest in free energy of the top and the two sides, with no tunnelling, diffusion or count of equivalent paths. Where two fragments meet, a constant is per site, and is to be multiplied by both coverages. The adsorbate's atoms vibrate harmonically on a rigid slab, with imaginary modes and those under 50 cm⁻¹ raised to that, which understates the entropy of what is loosely bound.", "°C": [200, 300, 400], "forward": {"rev-vdW-DF2_zero_point_change_to_the_top_eV": -0.12, "rev-vdW-DF2_prefactor_over_the_top_at_300_°C_per_s": "3.1e+13", "log10_rate_constant_per_s": {"rev-vdW-DF2": [5.7, 7.1, 8.1], "r²SCAN+rVV10": [5.6, 7.0, 8.0], "optB88-vdW": [5.8, 7.2, 8.2], "RPBE": [10.0, 10.7, 11.1], "range": [4.4, 3.7, 3.1], "range_without_RPBE": [0.2, 0.2, 0.2]}}, "backward": {"rev-vdW-DF2_zero_point_change_to_the_top_eV": 0.03, "rev-vdW-DF2_prefactor_over_the_top_at_300_°C_per_s": "1.7e+13", "log10_rate_constant_per_s": {"rev-vdW-DF2": [0.5, 2.8, 4.4], "r²SCAN+rVV10": [0.1, 2.5, 4.1], "optB88-vdW": [1.1, 3.3, 4.8], "RPBE": [2.7, 4.6, 5.9], "range": [2.6, 2.1, 1.8], "range_without_RPBE": [1.0, 0.8, 0.7]}}}, "in_rev-vdW-DF2": {"apart": {"Co(acac)*": "Co to 2 Al and 2 Co; C to 1 Co (×2); O to 2 Al and 1 Co", "Co(CH3C(O)CHC(CH2)O)*": "Co to 2 Al and 2 Co; C to 1 Al and 2 Co; H to 1 Co; O to 1 Al", "H*": "H to 2 Co"}, "along_the_path": {"before": {"eV_against_the_top_on_the_structures_mesh": -0.56, "parting_C2–H3_Å": 1.11, "bonded": "Co to 2 Al and 2 Co; O to 1 Al"}, "top": {"eV_against_the_top_on_the_structures_mesh": 0.0, "parting_C2–H3_Å": 1.47, "bonded": "Co to 2 Al and 2 Co; C to 1 Co; H to 1 Co; O to 1 Al"}, "after": {"eV_against_the_top_on_the_structures_mesh": -0.65, "parting_C2–H3_Å": 2.43, "bonded": "Co to 2 Al and 2 Co; C to 1 Co; H to 1 Al and 2 Co; O to 1 Al"}}, "at_the_top": {"bonds_to_the_slab_Å": {"Co1–Co(s)": [2.24, 2.33], "Co1–Al(s)": [2.58, 2.62], "C2–Co(s)": [2.27], "H3–Co(s)": [1.57], "O7–Al(s)": [1.94]}, "own_bonds_Å": {"C2–C6": 1.47, "Co1–O7": 2.02, "C6–O7": 1.33, "C6–C8": 1.39, "C8–C10": 1.42, "C10–C11": 1.5, "Co1–O15": 1.94, "C10–O15": 1.28}, "bader_charge_e": -0.78, "bader_charges_e": {"Co1": 0.28, "C2": -0.15, "C6": 0.61, "O7": -1.28, "C8": -0.04, "C10": 0.79, "C11": 0.01, "O15": -1.13}, "work_function_eV": {"clean": 5.0, "with_it": 4.08}, "d_band_centre_of_the_bonded_atoms_when_clean_eV": -0.72, "moment_of_the_cell_μB": 4.26, "largest_move_of_a_slab_atom_Å": 0.18, "wavenumbers_cm-1": "952i 58 70 82 95 117 128 155 179 202 234 274 287 308 414 425 447 532 579 629 675 733 786 922 937 1002 1005 1016 1102 1161 1247 1341 1344 1388 1404 1422 1457 1531 1697 2948 2973 3009 3032 3051 3103", "structure_Å": "Co1 0.00 0.00 1.63; C2 -4.00 1.11 2.23; H3 -4.63 0.32 1.15; H4 -4.83 0.78 2.87; H5 -4.00 2.21 2.17; C6 -2.71 0.58 2.65; O7 -1.64 1.10 2.05; C8 -2.58 -0.45 3.58; H9 -3.48 -0.78 4.09; C10 -1.37 -1.13 3.88; C11 -1.40 -2.21 4.93; H12 -1.27 -3.19 4.43; H13 -2.33 -2.23 5.50; H14 -0.54 -2.09 5.61; O15 -0.25 -0.96 3.30; Al(s) -1.61 1.33 0.12; Al(s) 1.76 -1.11 0.04; Co(s) 0.88 1.22 -0.15; Co(s) -0.73 -1.07 -0.20; Co(s) -4.09 1.20 -0.04"}}, "doubts": ["Some of these results are doubtful; see the notes after them."], "notes_on_the_results": {"doubts": ["Co(acac)* has a moment, but r²SCAN+rVV10 would make the whole slab a magnet. So that method ran without spin, and its energy includes rev-vdW-DF2's change with spin, of -0.55 eV.", "Co(acac)* had the program's warning on its electronic state: lower energy magnetic state.", "Co(CH3C(O)CHC(CH2)O)* has a moment, but r²SCAN+rVV10 would make the whole slab a magnet. So that method ran without spin, and its energy includes rev-vdW-DF2's change with spin, of -0.45 eV.", "The top has a moment, but r²SCAN+rVV10 would make the whole slab a magnet. So that method ran without spin, and its energy includes rev-vdW-DF2's change with spin, of -0.54 eV.", "The top had the program's warning on its electronic state: unconfirmed state."]}, "run_times": ["a search for a fragment's poses with the learned potential PET-MAD (79 atoms): 1,433 s on 16 vCPUs (AMD EPYC).", "a search for a step's saddles with the learned potential PET-MAD (79 atoms): 1,544 s on 16 vCPUs (AMD EPYC).", "rev-vdW-DF2 search for a saddle and its ends in our DFT code, with the learned potential PET-MAD choosing the steps, 2 runs (79 atoms): 1,079 to 1,620 s each on 16 vCPUs (AMD EPYC).", "rev-vdW-DF2 relaxation of a slab in our DFT code (64 atoms): 17 s on 16 vCPUs (AMD EPYC).", "rev-vdW-DF2 single point on a slab in our DFT code, with a search for lower electronic states, 4 runs (64 to 79 atoms): 11 to 510 s each on 16 vCPUs (AMD EPYC).", "r²SCAN+rVV10 single point on a slab in our DFT code, with a search for lower electronic states, 2 runs (64 to 79 atoms): 66 to 165 s each on 16 vCPUs (AMD EPYC).", "optB88-vdW single point on a slab in our DFT code, with a search for lower electronic states, 2 runs (64 to 79 atoms): 23 to 776 s each on 16 vCPUs (AMD EPYC).", "RPBE single point on a slab in our DFT code, with a search for lower electronic states, 2 runs (64 to 79 atoms): 18 to 509 s each on 16 vCPUs (AMD EPYC).", "searches for saddles and their ends with a learned potential, and not DFT (79 atoms): 21 s on one shared H100.", "rev-vdW-DF2 force constants of an adsorbate by finite differences in our DFT code, 3 runs (79 atoms): 504 to 745 s each on 16 vCPUs (AMD EPYC)."]}